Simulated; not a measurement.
{"formula": "SrY4Pd5", "space_group": "P4/mmm", "property": "plasma frequency and Fermi velocity", "method": {"name": "r²SCAN", "program": "The DFT code and BoltzTraP2 26.3.1", "known_error": "In our tests on 28 metals, its plasma frequencies missed the measured ones by 13% in the median and were mostly too high, most of all in the magnets Fe and FeSn, at 1.7 and 2.6 times the measured."}, "notes": ["BoltzTraP2 interpolated the bands from 1512 irreducible k-points. The sums over the Fermi surface are at 300 K, without spin–orbit coupling. The plasma frequency is Drude's, unscreened. All electrons are taken to have one mean free path λ, which isn't calculated. Correlations that make electrons heavier are left out."], "values": {"plasma_frequency_eV": 5.05, "rms_fermi_velocity_1e5_m_per_s": 6.2, "resistivity_times_mean_free_path_1e-16_ohm_m2": 12.6, "lowest_plasma_frequency_eV": 3.99, "highest_plasma_frequency_eV": 5.5, "resistivity_times_mean_free_path_along_best_axis_1e-16_ohm_m2": 11.0, "resistivity_times_mean_free_path_along_worst_axis_1e-16_ohm_m2": 17.9}, "structure": {"cell": {"a": 3.529, "c": 17.862}, "sites": [["Sr", "1a", 0, 0, 0], ["Y", "2g", 0, 0, 0.2077], ["Y", "2g", 0, 0, 0.403], ["Pd", "1d", 0.5, 0.5, 0.5], ["Pd", "2h", 0.5, 0.5, 0.1229], ["Pd", "2h", 0.5, 0.5, 0.3075]], "relaxed_in": "r²SCAN", "starting_structure": "a calculated one from the Alexandria database"}, "ground_state": {"method": "r²SCAN", "program": "dft", "energy_above_hull_meV_per_atom": 26, "magnetic_order": "none"}, "notes_on_the_results": {"notes": ["The plasma frequency is 5.50 eV in the ab plane and 3.99 along c, with a root mean square of 5.05. On their own k-mesh, these sums have 0.56 states per eV and atom at the Fermi level.", "The resistivity times λ is 11.0 × 10⁻¹⁶ Ω m² in the ab plane and 17.9 along c, with a harmonic mean of 12.6."]}, "run_times": {"this_property": ["r²SCAN single point with band energies (10 atoms, 256 k-points, bands at 56 k-points): 23 s on 4 vCPUs (AMD EPYC).", "r²SCAN single point with band energies, 9 runs (10 atoms, 256 k-points): from 10 s (bands at 112 k-points) to 25 s (bands at 756 k-points) on 16 vCPUs (AMD EPYC), summing to 2.5 min.", "BoltzTraP2, band interpolation and Boltzmann transport, 5 runs (10 atoms, 8 bands): from 9 s (112 irreducible k-points) to 22 s (1,512 irreducible k-points) on 4 vCPUs, summing to 63 s.", "Together these used 46 vCPU-minutes."]}}